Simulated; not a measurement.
{"formula": "AuTe2Se", "space_group": "C2/m", "property": "electric field gradients and quadrupole couplings", "method": {"name": "r²SCAN+rVV10", "program": "dft", "known_error": "These runs use's own PAW data, which differ from the ground state's."}, "notes": ["The gradients are for atoms at rest. Vzz is the tensor's principal value of largest size. A coupling is the size of eQVzz/h, for the isotope's tabulated quadrupole moment Q (Stone, IAEA, INDC(NDS)-0833, 2021).", "Spin–orbit coupling is left out, which can move the gradients at and beside Au and Te. In our tests it moved some heavy elements' by next to nothing, and Bi's in Bi₂Se₃ by over half."], "caution": "Some of these results are doubtful; see the notes after them.", "structure": {"cell": {"a": 7.258, "b": 4.068, "c": 7.113, "beta": 106.12}, "sites": [["Au", "2a", 0, 0, 0], ["Te", "4i", 0.2886, 0, 0.7795], ["Se", "2d", 0, 0.5, 0.5]], "relaxed_in": "r²SCAN+rVV10", "starting_structure": "a calculated one from the Alexandria database"}, "values": {"sites": {"Au": {"Vzz_1e21_V_per_m2": 13.8, "asymmetry": 0.51, "Vzz_axis": "towards a neighbouring Te", "isotope": "197Au", "quadrupole_coupling_size_MHz": 183, "highest_NQR_line_MHz": 95.1}, "Te": {"Vzz_1e21_V_per_m2": -10.5, "asymmetry": 0.65}, "Se": {"Vzz_1e21_V_per_m2": 30.7, "asymmetry": 0.46}}}, "ground_state": {"method": "r²SCAN+rVV10", "program": "dft", "energy_above_hull_meV_per_atom": 96, "magnetic_order": "none"}, "notes_on_the_results": {"notes": ["By Löwdin's projections in the DFT code, Au's d orbitals hold 9.57 electrons, and dxy + dx²−y² − (dxz + dyz)/2 − dz² is −0.09, with z along the axis of Vzz. These counts move charge from anions to cations, so they compare only between sites with like neighbours, and to about 0.03 electron. A positive imbalance makes Vzz more positive, but uneven p orbitals, which aren't counted, often outweigh it.", "The gradient at Au is less sure than the known error says. Those of linear gold(I) were 11 to 38% too small, and those of square-planar gold(III) up to 1.9 mm/s off, most of all where the measured one is near zero.", "At Te and Se, a coarser mesh of k-points may change the gradient by up to a quarter, or by 0.04 × 10²¹ V/m² where it is small."]}, "run_times": {"this_property": ["r²SCAN+rVV10 single point with electric field gradients (4 atoms, 10,976 k-points): 2.3 min on 16 vCPUs (Intel Xeon).", "r²SCAN+rVV10 single point with electric field gradients on a coarser k-mesh as a check (4 atoms, 4,000 k-points): 4.2 min on 4 vCPUs (Intel Xeon).", "r²SCAN+rVV10 single point (4 atoms, 2,048 k-points): 38 s on 16 vCPUs (Intel Xeon).", "Together these used 64 vCPU-minutes."]}}